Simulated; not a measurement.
{"formula": "Co2Mn3Cr(PO4)6", "space_group": "P1", "property": "effective masses", "method": {"name": "r²SCAN+U without spin–orbit coupling or phonons, as the bare bands' conductivity masses, averaged over each edge's carriers at 300 K", "program": "The DFT code and BoltzTraP2 26.3.1"}, "notes": ["A carrier's mass is the harmonic mean over directions.", "The distance to the next band is the least at one k-point, among the states within 0.1 eV of the edge.", "A density-of-states mass is that of one band with both spins which would hold as many carriers.", "The moments are held in their order, which a real crystal may have lost at 300 K. Another order, even of nearly the same energy, can halve or double a heavy mass.", "Values are capped at 50 mₑ. A heavier mass is only rough, and the interpolation's noise can make it far too light.", "These masses can depend strongly on the U, and with the same U two codes differed by a quarter in one of our tests. Real carriers in such a crystal may hop as small polarons, which are left out.", "Coordinates of k are in the reciprocal axes of the conventional cell.", "The remaining notes are on the crystal's structure and ground state.", "In our tests on oxides, the gap in r²SCAN with a U missed measured ones by 0.5 eV on average, and was about as often too wide as too narrow.", "r²SCAN+U can choose the wrong magnetic order, or give one to a crystal that really has none.", "With a U, an order of the d orbitals can distort a crystal far more than it really does."], "caution": "Some of these results are doubtful; see the notes after them.", "structure": {"cell": {"a": 8.292, "b": 8.364, "c": 8.408, "alpha": 119.55, "beta": 90.29, "gamma": 119.17}, "sites": [["Co", "1a", 0, 0, 0], ["Co", "1a", 0.4962, 0.9946, 0.4944], ["Mn", "1a", 0.134, 0.7083, 0.8524], ["Mn", "1a", 0.6393, 0.7129, 0.3552], ["Mn", "1a", 0.8541, 0.2791, 0.137], ["Cr", "1a", 0.3561, 0.2771, 0.6365], ["P", "1a", 0.0361, 0.7812, 0.5322], ["P", "1a", 0.2467, 0.4953, 0.0376], ["P", "1a", 0.4594, 0.2145, 0.25], ["P", "1a", 0.5385, 0.7895, 0.7478], ["P", "1a", 0.7462, 0.496, 0.9579], ["P", "1a", 0.9488, 0.1984, 0.4491], ["O", "1a", 0.0437, 0.8098, 0.7293], ["O", "1a", 0.0783, 0.3148, 0.057], ["O", "1a", 0.1119, 0.1749, 0.4821], ["O", "1a", 0.1937, 0.6312, 0.0093], ["O", "1a", 0.2374, 0.9592, 0.55], ["O", "1a", 0.2614, 0.0536, 0.0927], ["O", "1a", 0.3025, 0.3665, 0.8779], ["O", "1a", 0.3767, 0.8177, 0.8029], ["O", "1a", 0.4081, 0.6693, 0.2398], ["O", "1a", 0.4477, 0.1721, 0.4102], ["O", "1a", 0.507, 0.5744, 0.6945], ["O", "1a", 0.513, 0.4485, 0.3315], ["O", "1a", 0.5618, 0.8274, 0.5818], ["O", "1a", 0.5859, 0.3138, 0.7603], ["O", "1a", 0.6153, 0.1806, 0.1746], ["O", "1a", 0.6757, 0.6091, 0.1168], ["O", "1a", 0.7406, 0.9757, 0.9129], ["O", "1a", 0.7446, 0.0059, 0.4196], ["O", "1a", 0.8169, 0.377, 0.9962], ["O", "1a", 0.8808, 0.818, 0.4954], ["O", "1a", 0.9113, 0.6853, 0.9492], ["O", "1a", 0.9334, 0.168, 0.2487], ["O", "1a", 0.9673, 0.4049, 0.6042], ["O", "1a", 0.9942, 0.5571, 0.371]], "relaxed_in": "r²SCAN+U (U = 2.3 eV on Co, 1.7 eV on Mn and 1 eV on Cr)", "starting_structure": "a calculated one from the Materials Project"}, "values": {"electron_mass_mₑ": 1.3, "electron_masses_by_direction_mₑ": {"at 4° from [101]": 0.79, "at 3° from [10−1]": 0.98, "at 2° from the normal to the ac plane": "over 50"}, "electron_density_of_states_mass_mₑ": 1.6, "effective_density_of_conduction_states_at_300_K_per_cm3": 5.2e+19, "conduction_bottom_at": "zone-boundary point k = (0, 0.5, 0)", "distance_to_the_next_conduction_band_of_its_spin_eV": 0.39, "distance_to_the_conduction_bottom_of_the_other_spin_eV": 0.24, "hole_mass_mₑ": 3.7, "hole_masses_by_direction_mₑ": {"at 11° from the normal to the ac plane": 1.7, "at 15° from [11−1]": 6.4, "at 22° from [101]": 16}, "hole_density_of_states_mass_mₑ": 2.8, "effective_density_of_valence_states_at_300_K_per_cm3": 1.2e+20, "valence_top_at": "zone-boundary point k = (0.5, −0.5, 0)", "distance_to_the_next_valence_band_of_its_spin_eV": 0.82, "distance_to_the_valence_top_of_the_other_spin_eV": 0.26}, "ground_state": {"method": "r²SCAN+U", "program": "dft", "energy_above_hull_meV_per_atom": 24, "magnetic_order": "ferrimagnetic", "kind_of_order_is_decided_in_this_method": false}, "notes_on_the_results": {"notes": ["Electrons, whose edge lies at the zone-boundary point k = (0, 0.5, 0): 0.79 mₑ at 4° from [101], 0.98 at 3° from [10−1] and 55 at 2° from the normal to the ac plane, with a harmonic mean of 1.30. Their density-of-states mass, that of one band with both spins which would hold as many carriers as all their valleys do, is 1.62 mₑ. At the edge's own wavevector, the next band of its spin lies 0.50 eV higher. Among the states within 0.1 eV of the edge, that vertical distance falls to about 0.39 eV. The other spin's edge lies about 0.24 eV higher.", "The gap of these bands, 0.74 eV, is well under HSE06's, 2.07, but HSE06 can overstate the gaps of such compounds, so either may be the nearer.", "The remaining notes are on the crystal's structure and ground state.", "The crystal's relaxation began in space group R3 with 36 atoms in the primitive cell, and didn't keep that symmetry.", "The magnetic order is undecided, since the lowest states are too close to rank with confidence.", "In rougher runs, whose k-points may differ, another magnetic order lies only 2.3 meV per Co or Mn or Cr atom above the one that is given, and has a gap in r²SCAN+U that is about 0.3 eV wider."], "on_the_method": {"known_error": "We have no test on magnets or on bands as narrow as its holes', whose masses depend strongly on the functional and the U, and whose real carriers often hop as small polarons."}}, "run_times": {"this_property": ["r²SCAN+U single point with band energies, 5 runs (36 atoms, 144 k-points, spin-polarised): from 2.6 min (bands at 63 k-points) to 7.0 min (bands at 320 k-points) on 16 vCPUs (AMD EPYC), summing to 28 min.", "BoltzTraP2, band interpolation and Boltzmann transport (36 atoms, 7 bands, 581 irreducible k-points): 7 s on 4 vCPUs (AMD EPYC).", "Together these used 7.5 vCPU-hours."]}}